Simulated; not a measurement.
{"formula": "MgZnPbAs2", "space_group": "P3m1", "property": "spin–orbit splittings at the band edges", "method": {"name": "r²SCAN with spin–orbit coupling", "program": "dft", "known_error": "In our tests on 11 semiconductors with no atom heavier than tellurium, r²SCAN's split-off energies were typically 5% under the measured ones (in Carrier and Wei, arXiv:cond-mat/0403409), while its gaps are usually too narrow, and its spin splittings have had only one test against measurement (Sakano et al., arXiv:1205.3005)."}, "notes": ["The bands, and so the gap, were made self-consistent with spin–orbit coupling, with no atom moved.", "The remaining notes are on the crystal's structure and ground state.", "Without spin–orbit coupling, the gap in r²SCAN of a compound of Pb, Bi or Po can be far wider than the real one, as it is in PbTe and Bi₂Te₃.", "With spin–orbit coupling a gap in r²SCAN is usually too narrow, so it needn't be nearer the real one than the gap without."], "values": {"r²SCAN_gap_without_the_coupling_eV": 0.2, "r²SCAN_gap_with_the_coupling_eV": 0.0}, "structure": {"cell": {"a": 4.295, "c": 7.28}, "sites": [["Mg", "1a", 0, 0, 0], ["Zn", "1b", "1/3", "2/3", 0.2573], ["Pb", "1c", "2/3", "1/3", 0.6282], ["As", "1a", 0, 0, 0.3606], ["As", "1b", "1/3", "2/3", 0.8854]], "relaxed_in": "r²SCAN", "starting_structure": "a calculated one from the Open Quantum Materials Database"}, "ground_state": {"method": "r²SCAN", "program": "dft", "energy_above_hull_meV_per_atom": 7, "magnetic_order": "none"}, "notes_on_the_results": {"notes": ["With the coupling any gap is under 0.05 eV in this functional, so there are no band edges to tell of."]}, "run_times": {"this_property": ["r²SCAN+SOC single point with band energies (5 atoms, 196 k-points, with a search for the band edges over many further k-points): 17 s on 16 vCPUs (Intel Xeon)."]}}